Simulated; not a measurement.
{"formula": "La2YScBi4", "space_group": "P2/m", "property": "optical response and colour of a metal", "method": {"name": "r²SCAN+rVV10", "program": "dft", "known_error": "In our tests on 21 metals, its reflectance near 633 nm missed the measured one by 4 percentage points in the median, but by 19 to 28 in copper, TiN and AuAl₂, and in an earlier test by 38 in VN."}, "notes": ["The spectrum is that of independent particles, without local fields or spin–orbit coupling. The free electrons' damping isn't calculated, but taken as 0.1 eV. The transitions between bands are smeared by 0.1 eV, and their lifetimes, which would smooth peaks and dips, are left out.", "A reflectance is a flat surface's at normal incidence, and the colour is that of its mirror reflection in daylight. They and ε are means over polarisations. The film is free-standing and has that mean ε, and the sunlight is AM1.5G. The sphere is far smaller than the wavelength, and a value for a range is a mean over photon energy. The dip is the lowest clear local minimum from 390 to 750 nm, and its place is only rough.", "r²SCAN+rVV10 misplaces the f levels of La, so the transitions from or to them are unreliable.", "The lowest plasmon is taken as the first energy at which ε₁ rises through zero with an ε₂ under 2, or under 5 if that zero is sharp. The strongest peak of energy loss can lie far higher. Over 8 eV ε₁ often grazes zero, so the plasmon can be many eV wide, and another zero could have counted. Its energy hasn't been tested against measurement."], "structure": {"cell": {"a": 7.799, "b": 4.526, "c": 7.838, "beta": 109.6}, "sites": [["La", "1a", 0, 0, 0], ["La", "1f", 0, 0.5, 0.5], ["Y", "1e", 0.5, 0.5, 0], ["Sc", "1g", 0.5, 0, 0.5], ["Bi", "2m", 0.2676, 0, 0.7496], ["Bi", "2n", 0.2724, 0.5, 0.2637]], "relaxed_in": "r²SCAN+rVV10", "starting_structure": "a calculated one from the Alexandria database"}, "values": {"unscreened_plasma_energy_of_free_electrons_eV": 1.72, "least_unscreened_plasma_energy_over_polarisations_eV": 1.66, "polarisation_of_plasmon_and_onset": "none, as they are those of the mean ε", "lowest_plasmon_eV": 13.37, "interband_onset_eV": null, "reflectance_percent": {"450 nm": 43, "550 nm": 41, "633 nm": 42, "650 nm": 42}, "permittivity_at_633_nm": {"ε1": 9.5, "ε2": 14}, "dip_in_reflectance": {"wavelength_nm": 530, "reflectance_percent": 41}, "interband_ε2": {"0.5 eV": 2.3, "0.75 eV": 5.0, "1 eV": 16, "1.25 eV": 16, "1.5 eV": 14, "2 eV": 13, "3 eV": 13, "5 eV": 9.1}, "colour_CIELAB": {"L*": 70, "a*": 1, "b*": -2, "C*": 2}, "sunlight_absorbed_by_an_opaque_piece_percent": 57, "daylight_through_a_10_nm_film_percent": 32, "width_of_hyperbolic_range_eV": 0.0, "absorption_of_a_small_sphere_in_water_um2_per_um3": {"400 to 700 nm": 12, "700 to 1350 nm": 4.4}, "mean_interband_ε2_from_800_to_2500_nm": 11}, "ground_state": {"method": "r²SCAN+rVV10", "program": "dft", "energy_above_hull_meV_per_atom": 25, "magnetic_order": "none"}, "notes_on_the_results": {"notes": ["The free electrons' plasma energy is 1.72 eV (1.8 at 25° from a, 1.7 at 45° from c and 1.7 along b). The mean ε₁ first rises through zero at 0.41 eV, but with an ε₂ of 7.9 that is too damped to count as a plasmon. The lowest zero that is sharp, or has little loss, is the plasmon at 13.37 eV.", "Up to 8 eV, the mean ε₂ of the transitions between bands has a local peak of 17 at 1.1 eV. It is already over 1 at 0.3 eV, the lowest energy that is looked at, so no onset is given. A clear window, in which it stays under 1 just above the plasmon, is looked for only where the plasmon lies under 5 eV.", "The absorption of a small sphere of it in water has no strong, clear peak between 0.5 and 5 eV, but rises to 56 μm² per μm³ by 5 eV. The sphere's plasmon needs ε₁ near −3.5 and a small ε₂.", "From 3.90 eV to 4.66 eV, ε₁ is negative for one polarisation and positive for another. But to count as hyperbolic it has to be larger in size than ε₂ in both, and no such range is 0.05 eV wide. Within that stretch it comes nearest at 4.54 eV, where ε is −0.56 + 9.7i along b and 0.69 + 11i nearly perpendicular to the bc plane.", "The remaining notes are on the crystal's structure and ground state.", "Spin–orbit coupling takes the ground state's density of states at the Fermi level from 0.12 to 0.16 per eV per atom."]}, "run_times": {"this_property": ["r²SCAN+rVV10 single point with independent-particle optics (8 atoms, 240 k-points, 120-point k-mesh for the optics, 158 bands, k·p interpolation between the k-points): 49 s on 16 vCPUs (AMD EPYC)."]}}